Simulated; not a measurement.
{"formula": "FeNi3", "space_group": "C2/m", "property": "relaxed structure and formation energy", "method": {"name": "r²SCAN", "program": "dft", "known_error": "On magnetic metals in our tests, it missed measured formation enthalpies by 0.08 eV per atom and volumes by 2% on average. Its competing phases and elements may have used one too. Put on one zero, their energies agreed within 0.13 meV per atom in nine of ten, but about one magnetic run in fifty ended in another state."}, "notes": ["A learned potential took the relaxation's first steps, and DFT finished it. No distortion of lower symmetry was looked for, except any that an order of spins or orbitals brings, so the crystal may be unstable against one.", "The hull is built from a list of measured and predicted phases of these elements, in the same method. Most of those were relaxed by a learned potential and then loosely by DFT, which in a few left the potential's cell as it was.", "In our tests the cohesive energies of 22 transition metals missed by 0.4 eV per atom on average, and a compound carries its elements' errors in proportion.", "The states at the Fermi level are averaged over about 0.1 eV.", "A label such as Ni1 counts that element's sites, in the structure's order.", "The formation energy is relative to ferromagnetic bcc Fe and ferromagnetic fcc Ni.", "r²SCAN puts the magnetic metals Cr, Fe and Co too low in energy beside many of their compounds, so one that has been made can seem unstable, most of all where that element is among its competing phases. In our tests, the formation energies of CoSb, Co₂P, Zr₂Co, HfCo₂, FeGe, FeSi and Cr₃Si lay about 0.1 to 0.2 eV per atom above measured ones, but those of Pt's alloys with Cr or Fe (CrPt₃, FePt, FePt₃ and Fe₃Pt) lay about as far below.", "r²SCAN can give a metal moments that are too large, or that the real one lacks, and can choose the wrong order."], "values": {"formation_energy_eV_per_atom": -0.047, "energy_above_hull_meV_per_atom": 83, "cohesive_energy_eV_per_atom": 4.7, "band_gap_eV": 0.0, "states_at_fermi_level_per_eV_per_atom": 0.95, "unenhanced_sommerfeld_coefficient_mJ_per_K2_per_mol_of_atoms": 2.24, "density_g_per_cm3": 8.86, "volume_Å3_per_atom": 10.87, "magnetic_order": "ferromagnetic", "kind_of_order_is_decided_in_this_method": true, "net_moment_μB_per_formula_unit": 5.07, "dimensions_of_bonding": 3, "is_polar": false, "nearest_neighbours_Å": {"Ni–Ni": 2.45, "Fe–Fe": 2.48}, "neighbours": {"Fe": "2 Fe at 2.48 Å and 10 Ni (6 at 2.49 and 4 at 2.50 Å) [cuboctahedron]", "Ni1": "8 Ni (2 at 2.47 and 6 at 2.48 Å) and 4 Fe at 2.49 Å [cuboctahedron]", "Ni2": "9 Ni at 2.45 to 2.53 Å and 3 Fe (1 at 2.49 and 2 at 2.50 Å) [cuboctahedron]"}, "lowest_mixture_of_other_formulas": [{"formula": "Fe3Ni7", "space_group": "C2/m", "share_of_atoms": 0.625, "formation_energy_eV_per_atom": -0.11, "structure_is_from": "Alexandria"}, {"formula": "FeNi5", "space_group": "Cmmm", "share_of_atoms": 0.375, "formation_energy_eV_per_atom": -0.085, "structure_is_from": "Alexandria"}], "energy_above_that_mixture_meV_per_atom": 54}, "measured": ["Measured on Ni3Fe (Pm-3m): saturation moment per atom 1.183 μB (magnetic induction).", "Measured on Fe0.25Ni0.75 (Pm-3m): saturation moment per atom 1.22 μB (single crystal, 300 K, atomically ordered, volume magnetization).", "Measured on FeNi3 (Pm-3m): volume 11.14 Å³/atom (diffraction)."], "structure": {"cell": {"a": 8.225, "b": 2.484, "c": 4.32, "beta": 99.79}, "sites": [["Fe", "2a", 0, 0, 0], ["Ni", "2d", 0, 0.5, 0.5], ["Ni", "4i", 0.2495, 0, 0.7445]], "relaxed_in": "r²SCAN", "before_relaxation": {"source": "a calculated one from the Alexandria database", "space_group": "C2/m", "cell": {"a": 8.307, "b": 2.491, "c": 4.351, "beta": 99.9}, "sites": [["Fe", "2a", 0, 0, 0], ["Ni", "2d", 0, 0.5, 0.5], ["Ni", "4i", 0.2499, 0, 0.7483]]}}, "notes_on_the_results": {"notes": ["The crystal lies 83 meV per atom above another structure of this formula, a measured one (COD 9013941) in space group Pm-3m. That structure has a formation energy of −0.130 eV per atom and 10.8 Å³ per atom, and is listed with 4 atoms in its primitive cell. On its own mesh of k-points, that structure's gap is zero in r²SCAN."]}, "run_times": {"relaxation_and_ground_state": ["The learned potential PET-OMat, first guess at the structure, which DFT may not use (4 atoms): 10 s on 4 vCPUs (AMD EPYC).", "r²SCAN single point, 4 runs (4 atoms): from 10 s (216 k-points, spin-polarised) to 20 s (1,152 k-points, spin-polarised, light settings) on 4 vCPUs (AMD EPYC), summing to 61 s.", "r²SCAN single point, 11 runs (spin-polarised): from 8 s (8 atoms, 512 k-points, light settings) to 50 s (16 atoms, 576 k-points) on 16 vCPUs (AMD EPYC), summing to 3.9 min.", "r²SCAN relaxation, 6 runs (spin-polarised): from 16 s (4 atoms, 960 k-points, 6 steps) to 81 s (16 atoms, 576 k-points, 4 steps) on 16 vCPUs (AMD EPYC), summing to 4.1 min.", "r²SCAN single point (4 atoms, 1,024 k-points, spin-polarised, light settings): 3.6 min on 4 vCPUs (AMD EPYC).", "r²SCAN relaxation (8 atoms, 480 k-points, spin-polarised, 8 steps): 6.3 min on 16 vCPUs (AMD EPYC).", "r²SCAN single point with band energies, 2 runs (4 atoms, 5,184 k-points, bands at 676 k-points, spin-polarised): 29 to 34 s each on 16 vCPUs (AMD EPYC).", "Together these used 4.4 vCPU-hours."]}}